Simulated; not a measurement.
{"formula": "BaMnAgAs2", "space_group": "I-4m2", "property": "Bader charges", "method": {"name": "r²SCAN, with Bader's analysis of the density", "program": "our DFT code", "known_error": "In our tests on over 100 crystals, our DFT code's and VASP's mean charges of an element differed by 0.01 e in the median, and by about 0.3 e at most, in perchlorates, where our DFT code's match a calculation with all the electrons."}, "notes": ["A Bader charge is not an oxidation state: in a salt it's usually smaller, and in an alloy it also counts how the atoms share the space.", "Our own script averages the atoms' charges, and gives any maximum of the density on a bond between two like atoms of a non-metal or metalloid to those atoms.", "Electrons between the atoms, as in an electride, count as an atom's unless the density has a maximum there.", "The remaining notes are on the crystal's structure and ground state.", "r²SCAN can give a metal moments that are too large, or that the real one lacks, and can choose the wrong order."], "values": {"mean_charges_e": {"Ba": 1.37, "Mn": 0.86, "Ag": -0.1, "As": -1.07}, "mean_basin_volumes_Å3": {"Ba": 27.5, "Mn": 14.3, "Ag": 20.3, "As": 28.5}}, "structure": {"cell": {"a": 4.28, "c": 13.004}, "sites": [["Ba", "2a", 0, 0, 0], ["Mn", "2c", 0, 0.5, 0.25], ["Ag", "2d", 0, 0.5, 0.75], ["As", "4e", 0, 0, 0.3655]], "relaxed_in": "r²SCAN", "starting_structure": "a calculated one from the Open Quantum Materials Database"}, "ground_state": {"method": "r²SCAN", "program": "our DFT code", "energy_above_hull_meV_per_atom": 60, "magnetic_order": "ferromagnetic"}, "run_times": {"this_property": ["Our DFT code, r²SCAN single point with Bader charges (5 atoms, 800 k-points, spin-polarised): 73 s on 4 vCPUs (AMD EPYC)."]}}